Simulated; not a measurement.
{"formula": "FeReF6", "space_group": "C2/m", "property": "Bader charges", "method": {"name": "r²SCAN+U (U = 2.5 eV on Fe), with Bader's analysis of the density", "program": "our DFT code", "known_error": "In our tests on over 100 crystals, our DFT code's and VASP's mean charges of an element differed by 0.01 e in the median, and by about 0.3 e at most, in perchlorates, where our DFT code's match a calculation with all the electrons."}, "notes": ["A Bader charge is not an oxidation state: in a salt it's usually smaller, and in an alloy it also counts how the atoms share the space.", "Our own script averages the atoms' charges, and gives any maximum of the density on a bond between two like atoms of a non-metal or metalloid to those atoms.", "The values leave out spin–orbit coupling.", "The remaining notes are on the crystal's structure and ground state.", "With spin–orbit coupling a gap in r²SCAN+U is usually too narrow, so it needn't be nearer the real one than the gap without.", "The magnetic orders were compared without spin–orbit coupling, which is strong on Re, and can change which is lowest.", "r²SCAN+U can choose the wrong magnetic order, or give one to a crystal that really has none."], "caution": "The crystal's structure or ground state is in some doubt; see the notes after the results.", "structure": {"cell": {"a": 9.203, "b": 5.744, "c": 5.237, "beta": 124.15}, "sites": [["Fe", "2a", 0, 0, 0], ["Re", "2d", 0, 0.5, 0.5], ["F", "4i", 0.2587, 0, 0.3916], ["F", "8j", 0.0631, 0.2586, 0.8096]], "relaxed_in": "r²SCAN+U (U = 2.5 eV on Fe)", "starting_structure": "a calculated one from the Alexandria database"}, "values": {"mean_charges_e": {"Fe": 1.66, "Re": 2.58, "F": -0.71}, "mean_basin_volumes_Å3": {"Fe": 9.6, "Re": 11.7, "F": 15.0}}, "ground_state": {"method": "r²SCAN+U", "program": "our DFT code", "energy_above_hull_meV_per_atom": 9, "magnetic_order": "ferrimagnetic"}, "notes_on_the_results": {"notes": ["The basins leave out 3% of the cell, where the density is under 0.001 electrons per bohr³.", "The remaining notes are on the crystal's structure and ground state.", "The crystal lies 9 meV per atom above another structure of this formula, one from our own calculations in space group P-1.", "The crystal has moments on Re, which has no U, and in our tests on such compounds the gap in r²SCAN+U was typically a third of HSE06's."]}, "run_times": {"this_property": ["Our DFT code, r²SCAN+U single point with Bader charges (8 atoms, 7×7×7 k-mesh, spin-polarised): 26 s on 16 vCPUs (Intel Xeon)."]}}